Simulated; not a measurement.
{"formula": "SrCaMg2", "space_group": "P4/mmm", "property": "optical response and colour of a metal", "method": {"name": "r²SCAN", "program": "dft", "known_error": "In our tests on 21 metals, its reflectance near 633 nm missed the measured one by 4 percentage points in the median, but by 19 to 28 in copper, TiN and AuAl₂, and in an earlier test by 38 in VN."}, "notes": ["The spectrum is that of independent particles, without local fields or spin–orbit coupling. The free electrons' damping isn't calculated, but taken as 0.1 eV. The transitions between bands are smeared by 0.1 eV, and their lifetimes, which would smooth peaks and dips, are left out.", "A reflectance is a flat surface's at normal incidence, and the colour is that of its mirror reflection in daylight. They and ε are means over polarisations. The film is free-standing and has that mean ε, and the sunlight is AM1.5G. The sphere is far smaller than the wavelength, and a value for a range is a mean over photon energy. The dip is the lowest clear local minimum from 390 to 750 nm, and its place is only rough.", "The lowest plasmon is taken as the first energy at which ε₁ rises through zero with an ε₂ under 2, or under 5 if that zero is sharp. The strongest peak of energy loss can lie far higher. Over 8 eV ε₁ often grazes zero, so the plasmon can be many eV wide, and another zero could have counted. Its energy hasn't been tested against measurement."], "structure": {"cell": {"a": 4.091, "c": 8.158}, "sites": [["Sr", "1a", 0, 0, 0], ["Ca", "1b", 0, 0, 0.5], ["Mg", "2h", 0.5, 0.5, 0.2732]], "relaxed_in": "r²SCAN", "starting_structure": "a calculated one from the Alexandria database"}, "values": {"unscreened_plasma_energy_of_free_electrons_eV": 5.03, "least_unscreened_plasma_energy_over_polarisations_eV": 4.98, "polarisation_of_plasmon_and_onset": "none, as they are those of the mean ε", "lowest_plasmon_eV": 9.28, "interband_onset_eV": null, "reflectance_percent": {"450 nm": 60, "550 nm": 59, "633 nm": 58, "650 nm": 58}, "permittivity_at_633_nm": {"ε1": -6.0, "ε2": 10}, "dip_in_reflectance": {"wavelength_nm": 580, "reflectance_percent": 56}, "interband_ε2": {"0.5 eV": 30, "0.75 eV": 10, "1 eV": 13, "1.25 eV": 9.9, "1.5 eV": 7.9, "2 eV": 9.6, "3 eV": 4.8, "5 eV": 1.7}, "plasmonic_quality_−ε1/ε2_at_633_nm": 0.59, "colour_CIELAB": {"L*": 81, "a*": -3, "b*": -1, "C*": 3}, "sunlight_absorbed_by_an_opaque_piece_percent": 32, "daylight_through_a_10_nm_film_percent": 39, "width_of_hyperbolic_range_eV": 0.0, "absorption_of_a_small_sphere_in_water_um2_per_um3": {"400 to 700 nm": 36, "700 to 1350 nm": 8.9}, "mean_interband_ε2_from_800_to_2500_nm": 12}, "ground_state": {"method": "r²SCAN", "program": "dft", "energy_above_hull_meV_per_atom": 38, "magnetic_order": "none"}, "notes_on_the_results": {"notes": ["The free electrons' plasma energy is 5.03 eV (5.1 across c and 5.0 along c). With the transitions between bands, the lowest plasmon lies at 9.28 eV, where the mean ε₁ rises through zero and ε₂, with the free electrons' part, is 0.22.", "Up to 8 eV, the mean ε₂ of the transitions between bands has local peaks of 10 at 1.9 eV and 2.1 at 5.5 eV. It is already over 1 at 0.3 eV, the lowest energy that is looked at, so no onset is given. A clear window, in which it stays under 1 just above the plasmon, is looked for only where the plasmon lies under 5 eV.", "Between 0.5 and 5 eV, a small sphere of it in water absorbs with its most prominent peak at 4.20 eV, where its cross-section for each volume is 197 μm² per μm³ and ε is −3.0 + 2.1i for the polarisation that absorbs most. The sphere's plasmon needs ε₁ near −3.5 and a small ε₂.", "The remaining notes are on the crystal's structure and ground state.", "The crystal's relaxation began in space group Pmmm with 4 atoms in the primitive cell, and ended within 0.03 Å of the higher symmetry of space group P4/mmm."]}, "run_times": {"this_property": ["r²SCAN single point with independent-particle optics (4 atoms, 448 k-points, 224-point k-mesh for the optics, 69 bands, k·p interpolation between the k-points): 36 s on 4 vCPUs (AMD EPYC)."]}}